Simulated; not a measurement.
{"formula": "NaY3SiS7", "space_group": "P6_3", "property": "second-order optical susceptibility", "method": {"name": "r²SCAN perturbation theory to third order, for the electrons at low frequency with the ions held", "program": "The DFT code, with our own scripts for the figures over directions", "known_error": "In our tests on 17 crystals with gaps over 1.5 eV in r²SCAN, a main entry was typically 15% from the one measured with infrared light and at worst 3 times it, in NaNO₂, and small entries were far rougher."}, "notes": ["The response has local fields but no excitons, and keeps r²SCAN's own gap, which is about 2.6 eV on its k-mesh, though a mesh can miss the band edges.", "d is half of χ⁽²⁾, in Voigt's notation with x along a and z along c. Symmetry, and Kleinman's at low frequency, gives the entries that aren't listed, and all change sign in the inverted crystal.", "A powder's d is Kurtz and Perry's root mean square over orientations, which ignores phase matching. The largest d is a size, without its sign.", "The remaining notes are on the crystal's structure and ground state.", "The gap in r²SCAN is typically 20 to 30% too narrow, by our tests."], "structure": {"cell": {"a": 9.945, "c": 5.742}, "sites": [["Na", "2a", 0, 0, 0], ["Y", "6c", 0.1315, 0.3623, 0.2849], ["Si", "2b", "1/3", "2/3", 0.8727], ["S", "2b", "1/3", "2/3", 0.5055], ["S", "6c", 0.0971, 0.2612, 0.7472], ["S", "6c", 0.1087, 0.5853, 0.0223]], "relaxed_in": "r²SCAN", "starting_structure": "a measured one from the Crystallography Open Database"}, "values": {"powder_d_pm_per_V": 2.25, "largest_d_with_pump_and_harmonic_polarised_alike_pm_per_V": 5.5, "light_polarised_for_that_d": "along c", "d_pm_per_V": {"d33": 5.5, "d31": -0.47}, "refractive_indices_for_light_polarised": {"across c": 2.494, "along c": 2.525}, "miller_ratio_pm_per_V": 0.015}, "ground_state": {"method": "r²SCAN", "program": "dft", "energy_above_hull_meV_per_atom": 60, "magnetic_order": "none"}, "notes_on_the_results": {"notes": ["Miller's ratio is the powder's d over the cube of the mean linear susceptibility. The run bounds its own numerical error at 0.02 pm/V in an entry of d."]}, "run_times": {"this_property": ["r²SCAN DFPT Raman tensors and χ⁽²⁾ with their ground state (24 atoms, 36 k-points, further k-points of its own for the field's response): 3.2 min on 16 vCPUs (Intel Xeon)."]}}